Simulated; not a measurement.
{"formula": "TbPt2Si", "space_group": "Pnma", "property": "surface energy and work function", "of": {"face": "(1 0 0)", "termination": "Tb, with Si at 0.70 Å beneath it as cut"}, "method": {"name": "r²SCAN on a slab", "program": "our DFT code", "known_error": "In our r²SCAN tests, work functions were 0.2 eV too low on average and up to 0.7 (37 faces of 16 crystals), and five elements' mean surface energies within 21% of measurement; compounds' are untested."}, "notes": ["The surface stress is rough: in our test on one face of a metal, it went from 0.8 to 1.9 N/m with the mesh and the thickness.", "The cut breaks 20.9 Tb–Pt (2.98 to 3.15 Å), 10.5 Pt–Si (2.62 Å), 10.5 Tb–Si (2.97 Å) and 5.2 Pt–Pt (2.91 Å) bonds per nm², for the two new faces together.", "The slab is bare and stoichiometric. A learned potential (PET-OMat) chose its cut and starting positions, from which r²SCAN relaxed it. A reconstruction may have been missed, and no other thickness was tried.", "The values leave out spin–orbit coupling.", "The remaining notes are on the crystal's structure and ground state.", "Tb is calculated as trivalent, with its 4f electrons held in the core, so their moment and levels are left out. Its PAW file is pslibrary's, regenerated with an added f projector that was set by agreement with VASP.", "The ground state's values with spin–orbit coupling are our DFT code's without it, plus the changes that VASP finds in r²SCAN, since our DFT code can't add it with our PAW files that hold 4f electrons in the core."], "values": {"surface_energy_J_per_m2": 1.58, "work_function_eV": 2.86, "tensile_surface_stress_averaged_over_directions_N_per_m": 1.9, "outer_atoms_move_out_from_slab_middle_A": {"Tb": -0.22}}, "structure": {"cell": {"a": 7.32, "b": 6.916, "c": 5.531}, "sites": [["Tb", "4c", 0.0266, 0.25, 0.138], ["Pt", "8d", 0.1802, 0.051, 0.5907], ["Si", "4c", 0.378, 0.25, 0.862]], "relaxed_in": "r²SCAN", "starting_structure": "a calculated one from the Materials Project", "slab": {"atoms": 32, "thickness_A": 14.6, "surface_cell": {"a": 5.53, "b": 6.92, "gamma": 90.0}}}, "ground_state": {"method": "r²SCAN", "program": "our DFT code", "energy_above_hull_meV_per_atom": 0, "magnetic_order_without_4f_moments": "none"}, "run_times": {"this_property": ["The learned potential PET-OMat, first guess at the structure, which DFT may not use (16 atoms): 11 s on 4 vCPUs (AMD EPYC).", "The learned potential PET-OMat, screening and relaxations of candidate slabs, 3 runs (at most 112 atoms): from 56 s (1 face) to 3.7 min (13 faces) on 16 vCPUs (AMD EPYC), summing to 5.7 min.", "Our DFT code, r²SCAN relaxation in a fixed cell, 5 runs (cell with vacuum): from 26 s to 3.4 min (both of those: 32 atoms, 35 k-points, 6 steps) on 16 vCPUs, summing to 8.3 min.", "Our DFT code, r²SCAN single point, 8 runs: from 22 s (16 atoms, 800 k-points) to 1.8 min (32 atoms, 80 k-points, cell with vacuum) on 16 vCPUs, summing to 6.8 min.", "Together these used 5.5 vCPU-hours.", "These runs were for 5 cuts of its faces together."]}}